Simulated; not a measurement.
{"formula": "Ni3Fe4(PO4)6", "space_group": "P-1", "property": "surface energy and band edges", "of": {"face": "(0 0 1)", "termination": "half a plane of O, with FeO at 0.23 Å beneath it as cut"}, "method": {"name": "r²SCAN+U (U = 2.4 eV on Ni and 2.5 eV on Fe) on a slab, with HSE06 for the band edges that are marked so", "program": "dft", "known_error": "Magnets with a gap are untested, and on ten faces of other crystals ionisation energies were on average 0.8 eV too low in r²SCAN and 0.4 eV off in HSE06, and up to 1.7 and 1.1 too low. No slab in those tests had a U."}, "notes": ["The slab was started in the crystal's magnetic order, and no other was tried at the face.", "The band edges are the crystal's own, and leave out the face's states in the gap.", "The moments are sizes, for each element's outermost atoms, however deep those lie. Each is within a sphere whose radius is about 0.4 of its atom's shortest bond, so a change in that bond at the face changes the value by that alone.", "The cut leaves half of one plane on each side, and a face that ends in a whole plane can have very different values.", "The cut breaks 8.1 Fe–O (2.01 to 2.21 Å) and 4.1 Ni–O (2.06 Å) bonds per nm², for the two new faces together.", "In the slab's middle, the orbitals that have a U started from the crystal's own filling. Near its faces they went on from a thinner slab's, which had started from that too. The free atoms were slightly shaken. The outer ions' other fillings weren't searched, and one may lie lower.", "The slab is bare and stoichiometric. A learned potential (PET-OMat) chose its cut and starting positions, from which r²SCAN+U relaxed it, with its middle held. A reconstruction may have been missed.", "The remaining notes are on the crystal's structure and ground state.", "In our tests on oxides, the gap in r²SCAN with a U missed measured ones by 0.5 eV on average, and was about as often too wide as too narrow.", "r²SCAN+U can choose the wrong magnetic order, or give one to a crystal that really has none."], "caution": "Some of these results are doubtful; see the notes after them.", "values": {"surface_energy_J_per_m2": 0.61, "ionisation_energy_eV": 7.54, "electron_affinity_eV": 5.11, "ionisation_energy_hse06_eV": 8.31, "electron_affinity_hse06_eV": 4.8, "gap_at_face_eV": 2.1, "filled_surface_states_above_valence_top_eV": 0.33, "tensile_surface_stress_averaged_over_directions_N_per_m": 0.3, "outer_atoms_move_out_from_slab_middle_A": {"O": -0.06}, "moment_within_spheres_of_topmost_atoms_μB": {"Fe": 3.78, "Ni": 1.7}, "their_moment_within_spheres_in_the_crystal_μB": {"Fe": 3.96, "Ni": 1.71}}, "structure": {"cell": {"a": 6.327, "b": 7.929, "c": 9.201, "alpha": 104.43, "beta": 108.68, "gamma": 101.24}, "sites": [["Ni", "1a", 0, 0, 0], ["Ni", "2i", 0.2663, 0.8023, 0.2738], ["Fe", "2i", 0.0489, 0.7253, 0.5256], ["Fe", "2i", 0.3902, 0.4521, 0.1202], ["P", "2i", 0.0909, 0.5951, 0.8342], ["P", "2i", 0.2355, 0.1458, 0.7758], ["P", "2i", 0.3974, 0.2254, 0.375], ["O", "2i", 0.022, 0.1907, 0.6692], ["O", "2i", 0.0614, 0.552, 0.6534], ["O", "2i", 0.1177, 0.7876, 0.9246], ["O", "2i", 0.1269, 0.5331, 0.1624], ["O", "2i", 0.2139, 0.9467, 0.7096], ["O", "2i", 0.2347, 0.1939, 0.9508], ["O", "2i", 0.2468, 0.2696, 0.4695], ["O", "2i", 0.2733, 0.0395, 0.2367], ["O", "2i", 0.3066, 0.5338, 0.914], ["O", "2i", 0.3685, 0.7737, 0.5002], ["O", "2i", 0.4541, 0.3695, 0.2982], ["O", "2i", 0.4631, 0.2628, 0.778]], "relaxed_in": "r²SCAN+U (U = 2.4 eV on Ni and 2.5 eV on Fe)", "starting_structure": "a measured one from the Crystallography Open Database", "slab": {"atoms": 222, "thickness_A": 24.6, "surface_cell": {"a": 9.13, "b": 11.07, "gamma": 76.9}}}, "ground_state": {"method": "r²SCAN+U", "program": "dft", "energy_above_hull_meV_per_atom": 0, "magnetic_order": "antiferromagnetic"}, "notes_on_the_results": {"notes": ["In HSE06 the crystal and the slab may have their open shells in different states, so its band edges are less sure.", "The surface stress isn't converged with thickness: a thinner slab gives 0.7 N/m."]}, "run_times": {"this_property": ["The learned potential PET-OMat, first guess at the structure, which DFT may not use (74 atoms): 22 s on 4 vCPUs (AMD EPYC).", "The learned potential PET-OMat, screening and relaxations of candidate slabs, 6 runs: from 10 s (at most 96 atoms) to 16 min (at most 200 atoms, 6 faces) on 16 vCPUs, summing to 40 min.", "r²SCAN+U relaxation in a fixed cell, 9 runs (spin-polarised): from 2.2 min (74 atoms, 18 k-points, 6 steps) to 14 min (222 atoms, 4 k-points, cell with vacuum, 7 steps) on 16 vCPUs (AMD EPYC), summing to 59 min.", "r²SCAN+U single point, 12 runs (spin-polarised): from 26 s (74 atoms, 18 k-points) to 7.8 min (222 atoms, 6 k-points, cell with vacuum) on 16 vCPUs (AMD EPYC), summing to 39 min.", "r²SCAN+U single point with band energies, 4 runs (spin-polarised): from 27 s (74 atoms, 12 k-points, bands at 1 k-point) to 20 min (222 atoms, 6 k-points, bands at 14 k-points, cell with vacuum) on 16 vCPUs (AMD EPYC), summing to 52 min.", "HSE06 single point with band energies (74 atoms, 8 k-points, bands at 1 k-point, spin-polarised): 99 s on 32 vCPUs (AMD EPYC).", "HSE06 single point, 3 runs (148 atoms, spin-polarised, cell with vacuum): from 4.7 h (2 k-points) to 5.0 h (4 k-points) on 32 vCPUs, summing to 15 h.", "Together these used 520 vCPU-hours.", "These runs were for 3 cuts of its faces together."]}}